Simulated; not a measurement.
{"formula": "La3Pt8Ga", "space_group": "R3m", "property": "electric field gradients and quadrupole couplings", "method": {"name": "r²SCAN", "program": "dft", "known_error": "These runs use's own PAW data, which differ from the ground state's."}, "notes": ["The gradients are for atoms at rest. Vzz is the tensor's principal value of largest size. A coupling is the size of eQVzz/h, for the isotope's tabulated quadrupole moment Q (Stone, IAEA, INDC(NDS)-0833, 2021). A site's number counts its element's sites in the structure's order.", "Spin–orbit coupling is left out, which can move the gradients at and beside Pt. In our tests it moved some heavy elements' by next to nothing, and Bi's in Bi₂Se₃ by over half.", "At La1, La2, La3 and Ga, a coarser mesh of k-points may change the gradient by up to a quarter, or by 0.04 × 10²¹ V/m² where it is small."], "caution": "The crystal's structure or ground state is in some doubt; see the notes after the results.", "values": {"sites": {"La1": {"Vzz_1e21_V_per_m2": 4.46, "asymmetry": 0.0, "isotope": "139La", "quadrupole_coupling_size_MHz": 22.2, "highest_NQR_line_MHz": 4.76}, "La2": {"Vzz_1e21_V_per_m2": 1.86, "asymmetry": 0.0, "isotope": "139La", "quadrupole_coupling_size_MHz": 9.26, "highest_NQR_line_MHz": 1.99}, "La3": {"Vzz_1e21_V_per_m2": 5.89, "asymmetry": 0.0, "isotope": "139La", "quadrupole_coupling_size_MHz": 29.3, "highest_NQR_line_MHz": 6.29}, "Pt1": {"Vzz_1e21_V_per_m2": -26.6, "asymmetry": 0.0, "Vzz_axis": "along c"}, "Pt2": {"Vzz_1e21_V_per_m2": -25.9, "asymmetry": 0.0, "Vzz_axis": "along c"}, "Pt3": {"Vzz_1e21_V_per_m2": -24.1, "asymmetry": 0.3, "Vzz_axis": "at 71° to its shortest bond (to Ga)"}, "Pt4": {"Vzz_1e21_V_per_m2": -32.1, "asymmetry": 0.22, "Vzz_axis": "at 35° to its shortest bond (to Pt)"}, "Ga": {"Vzz_1e21_V_per_m2": -5.68, "asymmetry": 0.0, "isotope": "69Ga", "quadrupole_coupling_size_MHz": 23.5, "highest_NQR_line_MHz": 11.7}}}, "structure": {"cell": {"a": 5.515, "c": 26.873}, "sites": [["La", "3a", 0, 0, 0], ["La", "3a", 0, 0, 0.1315], ["La", "3a", 0, 0, 0.5248], ["Pt", "3a", 0, 0, 0.3197], ["Pt", "3a", 0, 0, 0.8212], ["Pt", "9b", 0.164, 0.836, 0.4054], ["Pt", "9b", 0.1685, 0.8315, 0.9036], ["Ga", "3a", 0, 0, 0.6631]], "relaxed_in": "r²SCAN", "starting_structure": "a guess, made by putting other elements into a known structure and scaling its cell"}, "ground_state": {"method": "r²SCAN", "program": "dft", "energy_above_hull_meV_per_atom": 59, "magnetic_order": "none"}, "notes_on_the_results": {"notes": ["By Löwdin's projections in the DFT code, Pt1's d orbitals hold 8.98 electrons, and dxy + dx²−y² − (dxz + dyz)/2 − dz² is +0.10, with z along the axis of Vzz; Pt2's d orbitals hold 8.97 electrons, and dxy + dx²−y² − (dxz + dyz)/2 − dz² is +0.11, with z along the axis of Vzz; Pt4's d orbitals hold 8.96 electrons, and dxy + dx²−y² − (dxz + dyz)/2 − dz² is +0.11, with z along the axis of Vzz. These counts move charge from anions to cations, so they compare only between sites with like neighbours, and to about 0.03 electron. A positive imbalance makes Vzz more positive, but uneven p orbitals, which aren't counted, often outweigh it.", "The gradient at Pt1, Pt2, Pt3 and Pt4 is what is left of large parts that cancel.", "We haven't compared a gradient at Pt1, Pt2, Pt3 and Pt4 with measurement, so the known error doesn't cover it.", "The remaining notes are on the crystal's structure and ground state.", "The crystal's relaxation moved far from the starting structure."]}, "run_times": {"this_property": ["r²SCAN single point with electric field gradients (12 atoms, 864 k-points): 2.0 min on 4 vCPUs (Intel Xeon).", "r²SCAN single point with electric field gradients on a coarser k-mesh as a check (12 atoms, 392 k-points): 87 s on 4 vCPUs (Intel Xeon).", "r²SCAN single point (12 atoms, 392 k-points): 2.0 min on 4 vCPUs (Intel Xeon).", "Together these used 22 vCPU-minutes."]}}